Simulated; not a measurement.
{"formula": "TiV3Ru4", "space_group": "Pmmm", "property": "orbital make-up of the electronic states", "method": {"name": "r²SCAN, with Löwdin's projections of the states", "program": "our DFT code", "known_error": "In our tests on 61 crystals, our DFT code and VASP agreed within 0.05 eV on a centre and 1 point on a share nine times in ten, but another choice of orbitals often changes a share by 10 to 60% of itself, and typically moves a centre by 0.1 eV, or by 0.3 for an early metal's d and 0.7 for a metal's p."}, "notes": ["Our DFT code projects the states on free atoms' orbitals, made orthogonal by Löwdin's method, and our own script averages over energy, so counts and shares are approximate.", "A shell's centre is the mean energy of the middle 80% of its filled states, over all its element's atoms, and its marks are the means around their 10% and 90% points. Its count includes its share of the bonds, so a formally empty shell has one too.", "Energies are from the Fermi level, and states are counted down to −12 eV, or −17 for Ti 3d and V 3d. A shell may have gaps between its marks, so its centre is a mean and needn't be a level. Weight in a distant band can pull a mark far out, and the centre too.", "Densities of states are of both spins, and are converged to about 5%, except beside narrow peaks and in dips. Those at the Fermi level are averaged over about 0.1 eV, so beside a steep edge they take in its tail.", "The rest of the states lies in shells that aren't named, such as most elements' outer s, or in no orbital, as between the atoms. Most metals' empty p shells aren't projected on, so their neighbours' counts and shares take in part of that weight.", "The remaining notes are on the crystal's structure and ground state.", "r²SCAN can give a metal moments that are too large, or that the real one lacks, and can choose the wrong order."], "values": {"filled_shells": {"Ti 3d": {"electrons_per_atom": 2.8, "centre_eV": -3.05, "lower_mark_eV": -5.0, "upper_mark_eV": -1.0}, "V 3d": {"electrons_per_atom": 3.8, "centre_eV": -2.68, "lower_mark_eV": -4.9, "upper_mark_eV": -0.3}, "Ru 4d": {"electrons_per_atom": 7.3, "centre_eV": -3.48, "lower_mark_eV": -5.1, "upper_mark_eV": -1.7}}, "states_at_the_fermi_level_per_eV_per_atom": 0.93, "mean_states_per_eV_per_atom_in_ranges_from_the_fermi_level": {"−1.5 to 0 eV": 0.51, "−0.3 to 0 eV": 0.81, "0 to 0.3 eV": 0.96, "0 to 1.5 eV": 1.75}, "shares_at_the_fermi_level_percent": {"V 3d": 61, "Ru 4d": 28, "Ti 3d": 6, "the rest": 5}, "states_at_the_fermi_level_per_eV_per_atom_of_its_element": {"Ti 3d": 0.44, "V 3d": 1.52, "Ru 4d": 0.52}}, "structure": {"cell": {"a": 3.014, "b": 4.256, "c": 8.526}, "sites": [["Ti", "1a", 0, 0, 0], ["V", "1c", 0, 0, 0.5], ["V", "2r", 0, 0.5, 0.2546], ["Ru", "1f", 0.5, 0.5, 0], ["Ru", "1h", 0.5, 0.5, 0.5], ["Ru", "2s", 0.5, 0, 0.2516]], "relaxed_in": "r²SCAN", "starting_structure": "a calculated one from the Alexandria database"}, "ground_state": {"method": "r²SCAN", "program": "our DFT code", "energy_above_hull_meV_per_atom": 26, "magnetic_order": "ferromagnetic"}, "notes_on_the_results": {"notes": ["Within 1.5 eV of the Fermi level the density of states, per eV and atom and averaged over about 0.1 eV, is highest (2.46) at +0.90 eV. Within 1.5 eV of the Fermi level it is lowest (0.29) at −0.85 eV."]}, "run_times": {"this_property": ["Our DFT code, r²SCAN single point with density of states (8 atoms, 384 k-points, 2,816-point k-mesh for the density of states, spin-polarised): 65 s on 16 vCPUs (AMD EPYC)."]}}